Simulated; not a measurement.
{"formula": "Zr2NiRhCu2In2", "space_group": "P-4m2", "property": "relaxed structure and formation energy", "method": {"name": "r²SCAN", "program": "dft", "known_error": "On alloys and other crystals with few anions or none in our tests, it missed measured formation enthalpies by 0.05 eV per atom and volumes by 1.5% on average. Its competing phases and elements may have used any of our builds. Put on one zero, their energies agreed within 0.13 meV per atom in nine of ten, but about one magnetic run in fifty ended in another state."}, "notes": ["A learned potential took the relaxation's first steps, and DFT finished it. No distortion of lower symmetry was looked for, except any that an order of spins or orbitals brings, so the crystal may be unstable against one.", "The hull is built from a list of measured and predicted phases of these elements, in the same method. Most of those were relaxed by a learned potential and then loosely by DFT, which in a few left the potential's cell as it was.", "In our tests the cohesive energies of 22 transition metals missed by 0.4 eV per atom on average, and a compound carries its elements' errors in proportion.", "The states at the Fermi level are averaged over about 0.1 eV.", "A label such as Cu1 counts that element's sites, in the structure's order.", "Our list of phases has no other structure of this formula, so none was compared."], "values": {"formation_energy_eV_per_atom": -0.442, "energy_above_hull_meV_per_atom": 30, "cohesive_energy_eV_per_atom": 4.7, "band_gap_eV": 0.0, "states_at_fermi_level_per_eV_per_atom": 0.62, "unenhanced_sommerfeld_coefficient_mJ_per_K2_per_mol_of_atoms": 1.46, "density_g_per_cm3": 8.93, "volume_Å3_per_atom": 16.3, "magnetic_order": "none", "dimensions_of_bonding": 3, "is_polar": false, "nearest_neighbours_Å": {"Cu–In": 2.74, "Ni–In": 2.74, "Zr–Cu": 2.75, "Zr–Ni": 2.75, "Zr–Rh": 2.78}, "neighbours": {"Zr": "2 Ni at 2.75 Å, 4 Cu (2 at 2.75 and 2 at 2.78 Å), 2 Rh at 2.78 Å and 6 In (1 at 3.14, 4 at 3.19 and 1 at 3.28 Å)", "Ni": "4 In at 2.74 Å, 4 Zr at 2.75 Å and 6 Cu (4 at 3.19 and 2 at 3.21 Å)", "Rh": "4 Zr at 2.78 Å, 4 In at 2.79 Å and 6 Cu (4 at 3.19 and 2 at 3.21 Å)", "Cu1": "4 In at 2.74 Å, 4 Zr at 2.75 Å, 4 Ni at 3.19 Å and 2 Rh at 3.21 Å", "Cu2": "4 Zr at 2.78 Å, 4 In at 2.79 Å, 4 Rh at 3.19 Å and 2 Ni at 3.21 Å", "In": "2 Ni at 2.74 Å, 4 Cu (2 at 2.74 and 2 at 2.79 Å), 2 Rh at 2.79 Å and 6 Zr (1 at 3.14, 4 at 3.19 and 1 at 3.28 Å)"}, "lowest_mixture_of_other_formulas": [{"formula": "ZrNiCuIn", "space_group": "F-43m", "share_of_atoms": 0.5, "formation_energy_eV_per_atom": -0.379, "structure_is_from": "Alexandria"}, {"formula": "Cu2ZrIn", "space_group": "Fm-3m", "share_of_atoms": 0.25, "formation_energy_eV_per_atom": -0.281, "structure_is_from": "the Materials Project"}, {"formula": "Rh2ZrIn", "space_group": "I4/mmm", "share_of_atoms": 0.25, "formation_energy_eV_per_atom": -0.85, "structure_is_from": "OQMD"}], "energy_above_that_mixture_meV_per_atom": 30}, "structure": {"cell": {"a": 4.509, "c": 6.413}, "sites": [["Zr", "2g", 0, 0.5, 0.2461], ["Ni", "1a", 0, 0, 0], ["Rh", "1c", 0.5, 0.5, 0.5], ["Cu", "1b", 0.5, 0.5, 0], ["Cu", "1d", 0, 0, 0.5], ["In", "2g", 0, 0.5, 0.7569]], "relaxed_in": "r²SCAN", "before_relaxation": {"source": "a calculated one from the Open Quantum Materials Database", "space_group": "P-4m2", "cell": {"a": 4.541, "c": 6.447}, "sites": [["Zr", "2g", 0, 0.5, 0.2453], ["Ni", "1a", 0, 0, 0], ["Rh", "1c", 0.5, 0.5, 0.5], ["Cu", "1b", 0.5, 0.5, 0], ["Cu", "1d", 0, 0, 0.5], ["In", "2g", 0, 0.5, 0.7574]]}}, "notes_on_the_results": {"notes": ["The formation energy is relative to ω-Zr (lower in r²SCAN than its usual form), ferromagnetic fcc Ni, fcc Rh, fcc Cu and tetragonal In.", "No lower state came from starting with parallel or opposed spins."]}, "run_times": {"relaxation_and_ground_state": ["The learned potential PET-OMat, first guess at the structure, which DFT may not use (8 atoms): 8 s on 4 vCPUs (AMD EPYC).", "r²SCAN single point, 9 runs: from 11 s (8 atoms, 256 k-points, light settings) to 38 s (16 atoms, 128 k-points, spin-polarised, light settings) on 4 vCPUs (AMD EPYC), summing to 3.5 min.", "r²SCAN single point (16 atoms, 128 k-points, spin-polarised, light settings): 20 s on 16 vCPUs (AMD EPYC).", "r²SCAN relaxation (8 atoms, 256 k-points, 4 steps): 20 s on 4 vCPUs (AMD EPYC).", "r²SCAN single point with band energies (8 atoms, 360 k-points, bands at 179 k-points): 39 s on 4 vCPUs (AMD EPYC).", "Together these used 24 vCPU-minutes."]}}